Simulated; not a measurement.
{"formula": "AuPbSb", "space_group": "P6_3mc", "property": "orbital make-up of the electronic states", "method": {"name": "r²SCAN+rVV10, with Löwdin's projections of the states", "program": "our DFT code", "known_error": "In our tests on 61 crystals, our DFT code and VASP agreed within 0.05 eV on a centre and 1 point on a share nine times in ten, but another choice of orbitals often changes a share by 10 to 60% of itself, and typically moves a centre by 0.1 eV, or by 0.3 for an early metal's d and 0.7 for a metal's p."}, "notes": ["Our DFT code projects the states on free atoms' orbitals, made orthogonal by Löwdin's method, and our own script averages over energy, so counts and shares are approximate.", "A shell's centre is the mean energy of the middle 80% of its filled states, over all its element's atoms, and its marks are the means around their 10% and 90% points. Its count includes its share of the bonds, so a formally empty shell has one too.", "Energies are from the Fermi level, and states are counted down to −12 eV, or −17 for Pb 6s, Pb 6p, Sb 5s and Sb 5p. A shell may have gaps between its marks, so its centre is a mean and needn't be a level. Weight in a distant band can pull a mark far out, and the centre too.", "Densities of states are of both spins, and are converged to about 5%, except beside narrow peaks and in dips. Those at the Fermi level are averaged over about 0.1 eV, so beside a steep edge they take in its tail.", "The rest of the states lies in shells that aren't named, such as most elements' outer s, or in no orbital, as between the atoms. Most metals' empty p shells aren't projected on, so their neighbours' counts and shares take in part of that weight.", "These states are calculated without spin–orbit coupling, which would split Au 5d, Pb 6p and Sb 5p."], "values": {"filled_shells": {"Au 5d": {"electrons_per_atom": 9.6, "centre_eV": -5.09, "lower_mark_eV": -6.2, "upper_mark_eV": -3.8}, "Pb 6s": {"electrons_per_atom": 1.9, "centre_eV": -8.4, "lower_mark_eV": -10.7, "upper_mark_eV": -3.2}, "Pb 6p": {"electrons_per_atom": 2.0, "centre_eV": -3.58, "lower_mark_eV": null, "upper_mark_eV": -1.1}, "Sb 5s": {"electrons_per_atom": 1.7, "centre_eV": -9.5, "lower_mark_eV": -11.4, "upper_mark_eV": -3.4}, "Sb 5p": {"electrons_per_atom": 3.5, "centre_eV": -3.27, "lower_mark_eV": -7.1, "upper_mark_eV": -0.9}}, "states_at_the_fermi_level_per_eV_per_atom": 0.22, "mean_states_per_eV_per_atom_in_ranges_from_the_fermi_level": {"−1.5 to 0 eV": 0.36, "−0.3 to 0 eV": 0.19, "0 to 0.3 eV": 0.31, "0 to 1.5 eV": 0.45}, "shares_at_the_fermi_level_percent": {"Sb 5p": 38, "Pb 6p": 38, "Au 5d": 7, "Sb 5s": 5, "Pb 6s": 1, "the rest": 10}, "states_at_the_fermi_level_per_eV_per_atom_of_its_element": {"Au 5d": 0.048, "Pb 6s": 0.009, "Pb 6p": 0.25, "Sb 5s": 0.034, "Sb 5p": 0.25}}, "structure": {"cell": {"a": 4.584, "c": 8.87}, "sites": [["Au", "2b", "1/3", "2/3", 0], ["Pb", "2a", 0, 0, 0.1712], ["Sb", "2b", "1/3", "2/3", 0.4225]], "relaxed_in": "r²SCAN+rVV10", "starting_structure": "a calculated one, made by putting other elements into a structure from the Materials Project or the Crystallography Open Database and relaxing it with the learned potential PET-OMat"}, "ground_state": {"method": "r²SCAN+rVV10", "program": "our DFT code", "energy_above_hull_meV_per_atom": 0, "magnetic_order": "none"}, "notes_on_the_results": {"notes": ["Part of Pb 6p lies far down, among the s bands, which pull its lower mark down to −8.7 eV, so that isn't given as a value.", "Within 1.5 eV of the Fermi level the density of states, per eV and atom and averaged over about 0.1 eV, is highest (0.69) at −1.15 eV. Within 1.5 eV of the Fermi level it is lowest (0.19) at −0.20 eV."]}, "run_times": {"this_property": ["Our DFT code, r²SCAN+rVV10 single point with density of states (6 atoms, 324 k-points, 2,312-point k-mesh for the density of states): 30 s on 16 vCPUs (Intel Xeon)."]}}